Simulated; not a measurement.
{"formula": "CaAg6O8", "space_group": "Fm-3m", "property": "Bader charges", "method": {"name": "r²SCAN, with Bader's analysis of the density", "program": "our DFT code", "known_error": "In our tests on over 100 crystals, our DFT code's and VASP's mean charges of an element differed by 0.01 e in the median, and by about 0.3 e at most, in perchlorates, where our DFT code's match a calculation with all the electrons."}, "notes": ["A Bader charge is not an oxidation state: in a salt it's usually smaller, and in an alloy it also counts how the atoms share the space.", "Our own script averages the atoms' charges, and gives any maximum of the density on a bond between two like atoms of a non-metal or metalloid to those atoms.", "Electrons between the atoms, as in an electride, count as an atom's unless the density has a maximum there."], "caution": "The crystal's structure or ground state is in some doubt; see the notes after the results.", "structure": {"cell": {"a": 9.912}, "sites": [["Ag", "24d", 0, 0.25, 0.25], ["Ca", "4a", 0, 0, 0], ["O", "32f", 0.1419, 0.1419, 0.1419]], "relaxed_in": "r²SCAN", "starting_structure": "a calculated one, made by putting other elements into a structure from the Materials Project or the Crystallography Open Database and relaxing it with the learned potential PET-OMat"}, "values": {"mean_charges_e": {"Ag": 1.0, "Ca": 1.62, "O": -0.95}, "mean_basin_volumes_Å3": {"Ag": 20.5, "Ca": 11.3, "O": 12.4}}, "ground_state": {"method": "r²SCAN", "program": "our DFT code", "energy_above_hull_meV_per_atom": 32, "magnetic_order": "none"}, "notes_on_the_results": {"notes": ["The basins leave out 4% of the cell, where the density is under 0.001 electrons per bohr³.", "The remaining notes are on the crystal's structure and ground state.", "By the formula's charges, there are holes on its Ag or its anions, which r²SCAN may spread too far. So the real crystal may have moments or a gap, as most other salts with such holes do in our calculations."]}, "run_times": {"this_property": ["Our DFT code, r²SCAN single point with Bader charges (15 atoms, 7×7×7 k-mesh): 17 s on 4 vCPUs (AMD EPYC)."]}}